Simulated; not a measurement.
{"formula": "Ca2RuPdSn4", "space_group": "Amm2", "property": "Mössbauer parameters", "of": {"nucleus": "99Ru"}, "method": {"name": "r²SCAN", "program": "dft", "known_error": "In our tests its isomer shifts missed 11 measured ones by 0.06 mm/s on average, of a range of 1.9."}, "notes": ["The parameters are for atoms at rest. Velocities are for the γ ray of 89.4 keV. The coupling is eQVzz, for the excited level's tabulated quadrupole moment Q of +231 mb (Stone, IAEA, INDC(NDS)-0833, 2021).", "The isomer shift is against Ru metal, from the density at the nucleus by a straight line that is fitted to the measured shifts of 11 sites. Four of those are complex ions, which we calculated in salts of our own choice. We haven't compared this nucleus's calculated couplings with measured ones.", "Spin–orbit coupling is left out, which can move the gradients at and beside Sn. In our tests it moved some heavy elements' by next to nothing, and Bi's in Bi₂Se₃ by over half."], "values": {"sites": {"Ru": {"isomer_shift_mm_per_s": -0.54, "quadrupole_coupling_mm_per_s": -0.34, "Vzz_1e21_V_per_m2": -4.42, "asymmetry": 0.58, "Vzz_axis": "along b"}}}, "structure": {"cell": {"a": 7.496, "b": 4.382, "c": 10.991}, "sites": [["Ca", "2a", 0, 0, 0], ["Ca", "2b", 0.5, 0, 0.1339], ["Ru", "2a", 0, 0, 0.2758], ["Pd", "2b", 0.5, 0, 0.8564], ["Sn", "4c", 0.1996, 0, 0.7108], ["Sn", "4c", 0.2947, 0, 0.423]], "relaxed_in": "r²SCAN", "starting_structure": "a calculated one from the Open Quantum Materials Database"}, "ground_state": {"method": "r²SCAN", "program": "dft", "energy_above_hull_meV_per_atom": 5, "magnetic_order": "none"}, "notes_on_the_results": {"notes": ["By Löwdin's projections, Ru's d orbitals hold 7.67 electrons, and dxy + dx²−y² − (dxz + dyz)/2 − dz² is −0.08, with z along the axis of Vzz. These counts move charge from anions to cations, so they compare only between sites with like neighbours, and to about 0.03 electron. A positive imbalance makes Vzz more positive, but uneven p orbitals, which aren't counted, often outweigh it."]}, "run_times": {"this_property": ["r²SCAN single point with electric field gradients, 2 runs (8 atoms): 20 s (960 k-points) and 32 s (2,240 k-points) on 16 vCPUs (AMD EPYC).", "r²SCAN single point (8 atoms, 540 k-points): 47 s on 4 vCPUs (AMD EPYC).", "Together these used 17 vCPU-minutes."]}}